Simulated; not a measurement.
{"formula": "CdBeSe2", "space_group": "Pna2_1", "property": "Raman spectrum", "method": {"name": "harmonic modes at Γ, from force constants, Born charges and Raman tensors by perturbation theory in r²SCAN, with Placzek's formula for a powder's areas at 532 nm and 300 K, off resonance", "program": "The DFT code, with our own scripts for the modes, their symmetries and their areas", "known_error": "In our tests on 40 insulators, half of 110 measured Raman lines were met within 1.4%, and nine in ten within 7%; the line of largest area was the one that is measured strongest in 8 of 10 crystals (whose spectra we took from memory), and no efficiency was set against a measured one."}, "notes": ["Strongest means of largest area. Widths aren't calculated, and a narrow line may stand taller.", "Only a few kinds of bond are examined in naming a mode's motion, so it may also stretch others.", "The remaining notes are on the crystal's structure and ground state.", "The gap in r²SCAN is typically 20 to 30% too narrow, by our tests."], "caution": "Some of these results are doubtful; see the notes after them.", "structure": {"cell": {"a": 6.785, "b": 8.032, "c": 6.525}, "sites": [["Cd", "4a", 0.0887, 0.1227, 0], ["Be", "4a", 0.0719, 0.6258, 0.0014], ["Se", "4a", 0.0534, 0.5982, 0.6575], ["Se", "4a", 0.109, 0.1518, 0.5961]], "relaxed_in": "r²SCAN", "starting_structure": "a calculated one from the Alexandria database"}, "values": {"lines_allowed_by_symmetry": 45, "strongest_line_cm-1": 172, "strongest_line_percent_of_area": 24, "strongest_line_efficiency_1e-9_per_cm_per_sr": 310, "total_efficiency_1e-9_per_cm_per_sr": 1300, "lines": [{"frequency_cm-1": 50, "symmetry": "A1", "area_percent_of_strongest": null, "kinetic_energy_and_motion": "Cd 67%, Se 33%"}, {"frequency_cm-1": 51, "symmetry": "A2", "area_percent_of_strongest": 3, "kinetic_energy_and_motion": "Cd 60%, Se 39%"}, {"frequency_cm-1": 51, "symmetry": "B1", "area_percent_of_strongest": 2, "kinetic_energy_and_motion": "Cd 58%, Se 40%"}, {"frequency_cm-1": 60, "symmetry": "A1", "area_percent_of_strongest": 20, "kinetic_energy_and_motion": "Cd 66%, Se 33%"}, {"frequency_cm-1": 65, "symmetry": "A2", "area_percent_of_strongest": "<1", "kinetic_energy_and_motion": "Cd 73%, Se 27%"}, {"frequency_cm-1": 70, "symmetry": "B2", "area_percent_of_strongest": 4, "kinetic_energy_and_motion": "Cd 69%, Se 30%"}, {"frequency_cm-1": 74, "symmetry": "B1", "area_percent_of_strongest": 3, "kinetic_energy_and_motion": "Cd 64%, Se 34%"}, {"frequency_cm-1": 78, "symmetry": "B2", "area_percent_of_strongest": 3, "kinetic_energy_and_motion": "Cd 77%, Se 22%"}, {"frequency_cm-1": 79, "symmetry": "A2", "area_percent_of_strongest": 4, "kinetic_energy_and_motion": "Cd 69%, Se 30%"}, {"frequency_cm-1": 107, "symmetry": "B1", "area_percent_of_strongest": 20, "kinetic_energy_and_motion": "Se 53%, Cd 41%"}, {"frequency_cm-1": 109, "symmetry": "A1", "area_percent_of_strongest": 45, "kinetic_energy_and_motion": "Se 70%, Cd 23%"}, {"frequency_cm-1": 121, "symmetry": "A1", "area_percent_of_strongest": 15, "kinetic_energy_and_motion": "Se 68%, Cd 27%"}, {"frequency_cm-1": 122, "symmetry": "A2", "area_percent_of_strongest": 3, "kinetic_energy_and_motion": "Se 89%"}, {"frequency_cm-1": 124, "symmetry": "B2", "area_percent_of_strongest": 7, "kinetic_energy_and_motion": "Se 55%, Cd 40%"}, {"frequency_cm-1": 145, "symmetry": "A2", "area_percent_of_strongest": 1, "kinetic_energy_and_motion": "Se 76%, Cd 21%"}, {"frequency_cm-1": 146, "symmetry": "B1", "area_percent_of_strongest": "<1", "kinetic_energy_and_motion": "Se 82%"}, {"frequency_cm-1": 164, "symmetry": "A2", "area_percent_of_strongest": "<1", "kinetic_energy_and_motion": "Se 82%, Cd 17%"}, {"frequency_cm-1": 164, "symmetry": "B2", "area_percent_of_strongest": "<1", "kinetic_energy_and_motion": "Se 91%"}, {"frequency_cm-1": 172, "symmetry": "A1", "area_percent_of_strongest": 100, "kinetic_energy_and_motion": "Se 82%, Cd 17%"}, {"frequency_cm-1": 173, "symmetry": "B1", "area_percent_of_strongest": "<1", "kinetic_energy_and_motion": "Se 72%, Cd 28%"}, {"frequency_cm-1": 180, "symmetry": "B2", "area_percent_of_strongest": 10, "kinetic_energy_and_motion": "Se 76%, Cd 24%"}, {"frequency_cm-1": 181, "symmetry": "A1", "area_percent_of_strongest": 65, "kinetic_energy_and_motion": "Se 86%"}, {"frequency_cm-1": 182, "symmetry": "A1", "area_percent_of_strongest": 18, "kinetic_energy_and_motion": "Se 71%, Cd 29%"}, {"frequency_cm-1": 183, "symmetry": "B1", "area_percent_of_strongest": 5, "kinetic_energy_and_motion": "Se 68%, Cd 32%"}, {"frequency_cm-1": 188, "symmetry": "A2", "area_percent_of_strongest": "<1", "kinetic_energy_and_motion": "Se 86%"}, {"frequency_cm-1": 189, "symmetry": "B1", "area_percent_of_strongest": 6, "kinetic_energy_and_motion": "Se 86%"}, {"frequency_cm-1": 190, "symmetry": "A2", "area_percent_of_strongest": "<1", "kinetic_energy_and_motion": "Se 77%, Cd 23%"}, {"frequency_cm-1": 191, "symmetry": "A1", "area_percent_of_strongest": 17, "kinetic_energy_and_motion": "Se 81%, Cd 17%"}, {"frequency_cm-1": 195, "symmetry": "B2", "area_percent_of_strongest": 3, "kinetic_energy_and_motion": "Se 80%, Cd 19%"}, {"frequency_cm-1": 197, "symmetry": "B2", "area_percent_of_strongest": 2, "kinetic_energy_and_motion": "Se 89%"}, {"frequency_cm-1": 199, "symmetry": "A2", "area_percent_of_strongest": 4, "kinetic_energy_and_motion": "Se 81%, Cd 19%"}, {"frequency_cm-1": 201, "symmetry": "B2", "area_percent_of_strongest": "<1", "kinetic_energy_and_motion": "Se 90%"}, {"frequency_cm-1": 206, "symmetry": "B1", "area_percent_of_strongest": "<1", "kinetic_energy_and_motion": "Se 92%"}, {"frequency_cm-1": 418, "symmetry": "B2", "area_percent_of_strongest": 1, "kinetic_energy_and_motion": "Be 94%; stretches Be–Se"}, {"frequency_cm-1": 420, "symmetry": "B1", "area_percent_of_strongest": 1, "kinetic_energy_and_motion": "Be 90%; stretches Be–Se"}, {"frequency_cm-1": 433, "symmetry": "A1", "area_percent_of_strongest": 3, "kinetic_energy_and_motion": "Be 93%; stretches Be–Se"}, {"frequency_cm-1": 437, "symmetry": "A1", "area_percent_of_strongest": 4, "kinetic_energy_and_motion": "Be 92%; stretches Be–Se"}, {"frequency_cm-1": 444, "symmetry": "A2", "area_percent_of_strongest": "<1", "kinetic_energy_and_motion": "Be 92%; stretches Be–Se"}, {"frequency_cm-1": 449, "symmetry": "A2", "area_percent_of_strongest": "<1", "kinetic_energy_and_motion": "Be 95%; stretches Be–Se"}, {"frequency_cm-1": 456, "symmetry": "B2", "area_percent_of_strongest": 2, "kinetic_energy_and_motion": "Be 97%; stretches Be–Se"}, {"frequency_cm-1": 461, "symmetry": "A1", "area_percent_of_strongest": 9, "kinetic_energy_and_motion": "Be 96%; stretches Be–Se"}, {"frequency_cm-1": 462, "symmetry": "B1", "area_percent_of_strongest": 3, "kinetic_energy_and_motion": "Be 95%; stretches Be–Se"}, {"frequency_cm-1": 489, "symmetry": "A2", "area_percent_of_strongest": 18, "kinetic_energy_and_motion": "Be 97%; stretches Be–Se"}, {"frequency_cm-1": 489, "symmetry": "B2", "area_percent_of_strongest": 5, "kinetic_energy_and_motion": "Be 96%; stretches Be–Se"}, {"frequency_cm-1": 500, "symmetry": "B1", "area_percent_of_strongest": 3, "kinetic_energy_and_motion": "Be 96%; stretches Be–Se"}], "optical_modes_by_where_symmetry_allows_them": {"Raman": "12A2", "Raman and infrared": "11A1 + 11B1 + 11B2"}, "mean_electronic_permittivity": 6.08}, "ground_state": {"method": "r²SCAN", "program": "dft", "energy_above_hull_meV_per_atom": 26, "magnetic_order": "none"}, "notes_on_the_results": {"notes": ["Its lines under 50 cm⁻¹ aren't counted among the strongest, in the shares or in the efficiencies. They lie close to the laser's own line, and their areas go nearly as the inverse square of an unsure frequency. As calculated, and in percent of the strongest line above 50 cm⁻¹, the area is 24 at 50 cm⁻¹.", "In the vibration at 172 cm⁻¹, with the largest move of an atom taken as 0.1 Å, the first-order changes of length include +0.02 to +0.03 Å for Be–Se (2.24 to 2.26 Å long, and changing most at 2.25) and −0.14 to +0.03 Å for Cd–Se (2.64 to 2.66 Å long).", "For the three strongest lines above 50 cm⁻¹, the sites with at least 15% of the kinetic energy are: Se1 (66%), Cd (17%) and Se2 (16%) in the A1 line at 172 cm⁻¹; Se2 (63%) and Se1 (23%) in the A1 line at 181 cm⁻¹; Se2 (43%), Se1 (28%) and Cd (23%) in the A1 line at 109 cm⁻¹. An element's sites are numbered in the structure's order.", "With a least direct gap of only 2.38 eV in r²SCAN, the Raman strengths are rough, and in our test a gap of 1.2 eV gave ZnO the wrong strongest line. They grow fast as a gap narrows, so any error in the gap shows in them, and a laser of 2.33 eV that is near the real gap, or above it, gives other strengths, by resonance.", "Polar modes are given at their transverse frequencies, with only the Raman area that is scattered within about 15 cm⁻¹ of those. Their longitudinal and oblique waves scatter at other frequencies, up to 517 cm⁻¹, and are left out of the lines, the total and the shares.", "A separate calculation of its harmonic spectrum, by frozen waves, found no imaginary mode at its own wavevectors."]}, "run_times": {"this_property": ["r²SCAN DFPT Γ-point phonons, permittivity and Born charges with their ground state (16 atoms, 48 k-points, further k-points of its own for the field's response): 2.9 min on 16 vCPUs (AMD EPYC).", "r²SCAN DFPT Raman tensors and χ⁽²⁾ with their ground state (16 atoms, 48 k-points, 180-point k-mesh for the density and further k-points of its own for the field's response): 3.3 min on 16 vCPUs (AMD EPYC).", "Together these used 98 vCPU-minutes."]}}